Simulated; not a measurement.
{"formula": "EuPS3", "space_group": "P2_1/c", "property": "a calculation that gave no result", "of": {"calculation": "magnetocrystalline anisotropy", "settings": {"functional": "r2SCAN", "self-consistent": true}}, "method": {"name": "magnetocrystalline anisotropy, for the crystal as relaxed in r²SCAN", "program": "dft"}, "notes": ["The remaining notes are on the crystal's structure and ground state.", "r²SCAN can make the volume of a compound of divalent Eu 5% too small.", "r²SCAN puts europium's filled 4f states too high, so the real gap may be much wider than r²SCAN's.", "r²SCAN can choose the wrong magnetic order, or give one to a crystal that really has none."], "structure": {"cell": {"a": 6.634, "b": 7.555, "c": 11.288, "beta": 124.29}, "sites": [["Eu", "4e", 0.2073, 0.1163, 0.2494], ["P", "4e", 0.132, 0.6071, 0.0661], ["S", "4e", 0.0856, 0.1989, 0.9397], ["S", "4e", 0.2812, 0.6874, 0.9599], ["S", "4e", 0.369, 0.4995, 0.2609]], "relaxed_in": "r²SCAN", "starting_structure": "a measured one from the Crystallography Open Database"}, "ground_state": {"method": "r²SCAN", "program": "dft", "energy_above_hull_meV_per_atom": 0, "magnetic_order": "ferromagnetic"}, "notes_on_the_results": {"notes": ["The anisotropy is not settled, since the spins' response to spin–orbit coupling comes out unstable. An unstable response may be the method's fault, or the calculated collinear order may be no minimum."]}, "run_times": {"this_calculation": ["r²SCAN single point with force-theorem magnetic anisotropy, stopped by an error, 3 runs (20 atoms, 36 k-points, spin-polarised): 67 s to 1.7 min each on 16 vCPUs (AMD EPYC), summing to 4.2 min."]}}